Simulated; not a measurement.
{"formula": "K2FeGeTe4", "space_group": "I-42m", "property": "magnetic ordering temperature, exchange couplings and magnons", "method": {"name": "r²SCAN+rVV10 fit to collinear orders' energies, with a classical Monte Carlo", "program": "The DFT code and UppASD 6.0.2", "known_error": "On insulators in our tests, it came within a quarter of the measured ordering temperature for 8 of 17, and was mostly too high."}, "notes": ["The couplings are from the energies of collinear orders, with the relaxed crystal held. 12 runs were made, in cells of up to 32 atoms. The k-meshes have 18 to 48 points. The order's distortion, which is averaged out of the structure, is left out of these runs too. It lowers the calculated order, so the model can understate that order's stability and its ordering temperature.", "The Curie–Weiss temperature is much rougher than an ordering temperature, and can have the wrong sign where couplings compete.", "With the same couplings, quantum spins S would have mean-field and Curie–Weiss temperatures (S + 1)/S times as large as these classical ones.", "For Cr, Mn, Fe and Ni, r²SCAN's couplings are about 1.2 to 2.2 times too strong (judging by Alaei et al., arXiv:2504.15764). Classical spins order too low, which partly hides that in the temperature.", "The values leave out spin–orbit coupling.", "The remaining notes are on the crystal's structure and ground state.", "r²SCAN+rVV10 can choose the wrong magnetic order, or give one to a crystal that really has none."], "caution": "Some of these results are doubtful; see the notes after them.", "structure": {"cell": {"a": 8.484, "c": 7.026}, "sites": [["K", "4c", 0, 0.5, 0], ["Fe", "2a", 0, 0, 0], ["Ge", "2b", 0, 0, 0.5], ["Te", "8i", 0.1644, 0.1644, 0.2526]], "relaxed_in": "r²SCAN+rVV10", "starting_structure": "a calculated one from the Alexandria database"}, "values": {"curie_temperature_K": null}, "ground_state": {"method": "r²SCAN+rVV10", "program": "dft", "energy_above_hull_meV_per_atom": 20, "magnetic_order": "ferromagnetic"}, "notes_on_the_results": {"notes": ["Those differ slightly, which adds to the error of any difference between the runs, and can by itself fail a check.", "The fit is too poor for any of the figures below to be given as a value. Such a misfit comes from couplings of more than two spins, from orbitals that are filled differently in different orders, or from longer couplings than could be fitted.", "They are fitted to E = −Σ J e·e over pairs of unit vectors, so a positive J favours parallel spins. There are 3 couplings, out to 8.5 Å, which take in those of longer bonds. Of the couplings, 2 are too small to tell from none, and taken as none. The fit misses the energies by 2.7 meV per spin, where those energies span 15 meV per spin. The spins are Fe 4.0 μB, by the orders' net moments.", "The chief couplings in meV, each with the first atom's number of such neighbours: Fe–Fe +2.54 (4 at 8.48 Å).", "All of one atom's couplings add up to: Fe +10.2 meV.", "In the model this order is stable against every small turn, so no spiral, canting or other order lies lower.", "In a classical Monte Carlo (UppASD) it orders at 17 K, against 39 K in mean field. In one direction its order has next to no stiffness, since its layers or chains are hardly coupled or since couplings cancel, and a lone layer or chain of such spins never quite orders. So the Monte Carlo's figure is only an estimate: the temperature at which the order spreads across the finite sample that was simulated, or across one of its layers. Whether and where the real crystal orders would depend on its anisotropy and on quantum fluctuations, which are left out. The Curie–Weiss temperature is +39 K for these classical spins.", "Magnons, by UppASD's linear spin-wave theory without anisotropy: their band is 10 meV wide, and the long waves depend too much on distant couplings to be settled.", "The remaining notes are on the crystal's structure and ground state.", "A distortion to a lower symmetry shifts atoms by up to 0.02 Å, which is averaged out in the structure that is given.", "Calculated moments can open a gap as narrow as this crystal's in one that is really a metal, as r²SCAN's do in TaSe₂, though a real gap may also be wider."]}, "run_times": {"this_property": ["r²SCAN+rVV10 single point, 8 runs (spin-polarised): from 19 s (16 atoms, 48 k-points) to 55 s (32 atoms, 24 k-points) on 16 vCPUs (Intel Xeon), summing to 4.0 min.", "r²SCAN+rVV10 single point (16 atoms, 36 k-points, spin-polarised): 53 s on 4 vCPUs (Intel Xeon).", "r²SCAN+rVV10 single point, 2 runs (spin-polarised): 64 s (16 atoms, 48 k-points) and 2.1 min (32 atoms, 18 k-points) on 16 vCPUs (Intel Xeon).", "r²SCAN+rVV10 single point (16 atoms, 36 k-points, spin-polarised): 1.7 min on 4 vCPUs (Intel Xeon).", "UppASD, classical Heisenberg Monte Carlo temperature scan with the model's ground state and spin waves (2 spins and 4 couplings per cell, supercells of some thousands of spins): 32 s on 16 vCPUs (AMD EPYC).", "Together these used 2.2 vCPU-hours."]}}